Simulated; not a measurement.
{"film": "amorphous In₂O₃", "guest": "Co", "method": "Plane-wave PAW DFT in our DFT code, at Γ, in fixed periodic cells with one added atom of the guest. Many starts were proposed by a learned potential, and r²SCAN found every structure here, with a cutoff of 330 eV, coarse grids and a held total spin. Energies are single points at those structures, with a free spin and the program's search for lower electronic states, in r²SCAN, r²SCAN+rVV10 and PBEsol at 570 eV, and in HSE06 and DD-PBE0 at 510 eV. (The cutoffs are smooth, and the program's warnings quote their upper ends, 10% higher.) Another method may prefer another site, spin or path than r²SCAN's. DD-PBE0 is PBE0 with 1/ε∞ of exact exchange, here 0.23. A full shell with a wide gap was tested for a magnetic state only in r²SCAN. There is no spin–orbit coupling, and no thermal or zero-point term. A cell's highest filled and lowest empty Kohn–Sham levels are given where they lie at the guest, shifted for its images, which can put them outside the gap.", "cells": "The film is modelled by 6 periodic cells, with no surface, which were chosen from 8 for a low energy and a wide gap. First the learned potential PET-MAD-S 1.6 quenched them from the melt at a median rate of about 60 K/ps, with springs to keep hot anions from pairing. r²SCAN, in an earlier build of our DFT code, then aged each by keeping whichever of over 100 local disturbances lowered it, and r²SCAN+rVV10 relaxed it to zero stress. This record uses 2 of them.", "check_against_measurements": "We found no measured energy of solution or charge level to check these against. Ten ions' bonds in silica, two silicate glasses and As₂Se₃ were a mean of 3.7% from those in X-ray absorption, and mostly too long, which missed our mark of 3%. The measured ions have compensating charges nearby, which these lack, and six are in a glass of another composition.", "known_errors": "Cells scatter by a median 0.14 eV, and in 10 trials another seed's first search moved the stablest energy by a mean of 0.15 eV (each about 6% of a typical one), and at worst by 0.65 eV. In cells four times as large, 9 energies at charge +1 moved by a mean of 0.02 eV (about 1%), 16 at +2 by 0.10 eV (2%), and 10 at higher charges by 0.25 eV (5%), and at worst by 0.53 eV. About a tenth of charged sites have a potential that is centred away from the guest, and can be further off. VASP's r²SCAN, at the same structures, differed from 21 energies of solution by a mean of 0.04 eV (1.5%). A search twice as hard found a site over 0.1 eV lower for 16 of 81 charges, and ended that much higher for 3. Real films have rarer and deeper sites, and other defects, than a few small cells do, and their density may differ.", "film_alone": {"atoms_in_a_cell": {"In": 42, "O": 63}, "density_g_per_cm3": 7.13, "r²SCAN_permittivity_at_Γ_as_a_median_of_three_cells": {"static": 15.25, "optical": 4.4}, "gap_at_Γ_eV": {"r²SCAN": 1.14, "r²SCAN+rVV10": 1.1, "PBEsol": 0.56, "HSE06": 2.1, "DD-PBE0": 2.64}}, "definitions": "An energy of solution is that of moving one atom from its own crystal (ferromagnetic hcp Co, relaxed in each semilocal method on a dense mesh), or from the vacuum, to the lowest site found in a cell. Any electrons go to or from the middle of that method's gap. A real contact sets another Fermi level, and each eV higher adds the charge × 1 eV, so a negative energy needn't mean that the metal dissolves. A charge is the whole cell's, and needn't be the guest's oxidation state. Its images are corrected by Kumagai and Oba's scheme. Charges from −1 to +3 were tried. A learned potential relaxed over 100 starts in a cell, in its voids and its bonds, and at each charge r²SCAN relaxed the lowest few and some others. In cell 1 r²SCAN also started from low sites found there for Ni, Al and Fe. In cell 2 r²SCAN also started from low sites found there for Fe and Ni. The guest replaces no atom, so a slow reaction with the film could end lower. A charge has values only if r²SCAN leaves no loose electron, hole or spin in the film in at least half of the cells, though the film's own bonds may take up or give a pair of electrons. A level under 0 or over the gap lies in a band. Two of the film's atoms count as bonded up to 0.33 Å over their covalent radii's sum, unless both are Si, Ge, B or P and they share two or more N, O or C neighbours. A bond is listed as broken or made only if their distance also changes by over 0.5 Å, and a metal's contacts with metals, Si or Ge aren't listed.", "stablest_charge_at_mid-gap": {"r²SCAN": "+3", "r²SCAN+rVV10": "+3", "PBEsol": "+3", "HSE06": "+3", "DD-PBE0": "+3"}, "its_mean_energy_of_solution_eV": {"from_its_crystal": {"r²SCAN": -2.68, "r²SCAN+rVV10": -2.83, "PBEsol": -2.49}, "from_the_free_atom": {"r²SCAN": -7.3, "r²SCAN+rVV10": -7.72, "PBEsol": -8.31, "HSE06": -7.09, "DD-PBE0": -7.18}}, "references'_moments_μB": {"the_free_atom": 3.0, "an_atom_of_its_crystal": {"r²SCAN": 1.8, "r²SCAN+rVV10": 1.7, "PBEsol": 1.6}}, "methods_agree_on": {"the_sign_from_its_crystal": true, "the_sign_from_the_free_atom": true}, "by_charge": {"+3": {"mean_from_its_crystal_eV": {"r²SCAN": -2.68, "r²SCAN+rVV10": -2.83, "PBEsol": -2.49}, "mean_from_the_free_atom_eV": {"r²SCAN": -7.3, "r²SCAN+rVV10": -7.72, "PBEsol": -8.31, "HSE06": -7.09, "DD-PBE0": -7.18}, "r²SCAN_lowest_sites": {"cell 1": {"from_its_crystal_eV": -1.52, "charge_correction_in_that_eV": 0.95, "film's_bonds_changed": {"broken": {"In–O": 3}, "made": {"In–O": 1}}, "neighbours_Å": "O 1.80, O 1.82, O 1.83, O 1.84, In 2.64", "guest's_Bader_charge_e": 1.4, "cell's_moment_μB": 2.0, "guest's_Hirshfeld_moment_μB": 1.7, "highest_filled_level": {"over_the_film's_valence_edge_eV": -0.49, "share_on_the_guest": 0.48}, "atoms_within_3.6_Å_of_the_guest_xyz": "O 0.69 -1.65 0.12; O -1.62 -0.64 0.55; O 1.65 0.73 -0.29; O -0.73 1.38 -0.97; In -2.01 -0.36 -1.67; O 0.51 -0.19 2.61; In -0.47 -2.03 1.90; In 1.83 1.38 1.84; In 2.59 -1.13 -0.88; In 1.20 1.83 -2.11; O -0.61 -1.56 -2.74; O 0.25 2.88 1.57; In -1.50 2.94 0.42; O -2.32 1.60 2.01"}, "cell 2": {"from_its_crystal_eV": -3.83, "charge_correction_in_that_eV": 0.72, "film's_bonds_changed": {"broken": {"In–O": 32}, "made": {"In–O": 38}}, "neighbours_Å": "O 1.83, O 1.88, O 1.88, O 1.93, O 1.94", "guest's_Bader_charge_e": 1.49, "cell's_moment_μB": 2.0, "guest's_Hirshfeld_moment_μB": 1.7, "highest_filled_level": {"over_the_film's_valence_edge_eV": 0.2, "share_on_the_guest": 0.66}, "atoms_within_3.6_Å_of_the_guest_xyz": "O 0.92 -0.11 -1.57; O 0.55 0.34 1.76; O 0.62 -1.75 0.28; O -0.40 1.86 -0.28; O -1.91 -0.33 0.16; In -1.30 -0.29 2.61; In 1.19 2.38 1.25; In 0.70 1.94 -2.22; O 2.23 2.01 -0.62; In 2.50 -1.71 -0.79; In -0.53 -2.93 -1.07; In 1.65 -1.54 2.29; In -2.73 0.11 -1.79; O -1.42 -1.61 -2.63; O 3.21 -0.82 1.06; In -2.25 2.61 0.46; O -2.34 1.56 2.24"}}}}, "charges_with_no_value": {"−1": "In r²SCAN an electron lies in the film, away from the guest, in most or all of the cells.", "0": "In r²SCAN an electron lies in the film, away from the guest, in most or all of the cells.", "+1": "In r²SCAN an electron lies in the film, away from the guest, in most or all of the cells.", "+2": "In r²SCAN an electron lies in the film, away from the guest, in most or all of the cells."}, "doubts": ["Some of these results are doubtful; see the notes after them."], "notes_on_the_results": {"doubts": ["At charge +3 in cell 2, the program questions the state or energy in PBEsol (changed_orbitals)."]}, "run_times": ["the guest's starting places, by geometry alone, 2 runs: 6 to 7 s each on 4 vCPUs (AMD EPYC).", "relaxations with a learned potential, and not DFT, 20 runs (106 atoms): 4 to 16 s each on one shared H100.", "relaxations at each charge, in r²SCAN at the searches' cutoff, in our DFT code, 2 runs (106 atoms): 2,832 to 3,044 s each on 16 vCPUs (Intel Xeon, Intel Xeon 6975P-C).", "relaxations at each charge, in r²SCAN at the searches' cutoff, in our DFT code, 5 runs (106 atoms): 230 to 694 s each on 4 vCPUs (AMD EPYC, AMD EPYC 9755).", "single points in r²SCAN, then r²SCAN+rVV10, then PBEsol, with the search for lower states, in our DFT code, 6 runs (105 to 106 atoms): 98 to 1,176 s each on 8 vCPUs (AMD EPYC, AMD EPYC 9755, Intel Xeon).", "single points in HSE06, then DD-PBE0, with the search for lower states, in our DFT code, 2 runs (105 atoms): 24 to 28 s each on one H200.", "relaxations of the film with the guest taken out, in r²SCAN at the searches' cutoff, in our DFT code, 2 runs (105 atoms): 152 to 311 s each on 4 vCPUs (AMD EPYC 9755, Intel Xeon).", "single points in r²SCAN, with the search for lower states, in our DFT code, 2 runs (105 atoms): 49 to 96 s each on 8 vCPUs (AMD EPYC 9755).", "single points in HSE06, then DD-PBE0, with the search for lower states, in our DFT code, 4 runs (106 atoms): 41 to 71 s each on one H100.", "the free atom in r²SCAN, in our DFT code (1 atoms): 367 s on 8 vCPUs (AMD EPYC).", "the free atom in r²SCAN+rVV10, in our DFT code (1 atoms): 169 s on 8 vCPUs (AMD EPYC).", "the free atom in PBEsol, in our DFT code (1 atoms): 37 s on 8 vCPUs (AMD EPYC).", "the free atom in HSE06, in our DFT code (1 atoms): 197 s on 8 vCPUs (AMD EPYC).", "the free atom in DD-PBE0, in our DFT code (1 atoms): 124 s on 8 vCPUs (AMD EPYC).", "the guest's own crystal, relaxed in r²SCAN, in our DFT code (2 atoms): 24 s on 8 vCPUs (AMD EPYC).", "the guest's own crystal, relaxed in r²SCAN+rVV10, in our DFT code (2 atoms): 17 s on 8 vCPUs (AMD EPYC).", "the guest's own crystal, relaxed in PBEsol, in our DFT code (2 atoms): 10 s on 8 vCPUs (AMD EPYC)."]}